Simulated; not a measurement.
{"molecule": "HNsBu2", "what": "The cross section and rate for the ionisation of di-sec-butylamine by electrons, with its polarisability, in the gas", "formula": "C8H19N", "smiles": "CC[C@H](C)N[C@@H](C)CC", "about": "Each species is calculated as one molecule in vacuum, in its lowest form found. Molecules are chosen to fill series, and some have never been made.", "method": {"structure": "The lowest form found of the neutral, a singlet, from starts that the learned potential OrbMol-v2 proposed. It was relaxed in ωB97X-D3(BJ), in PySCF.", "cross_section": "The binary-encounter-Bethe (BEB) model of Kim and Rudd (Phys. Rev. A 50, 3954), a formula with no fitted constant, on the binding and kinetic energies of Hartree–Fock orbitals from PySCF 2.15.1. Those are in def2-TZVP. The level with the largest share (99%) of the orbital that ωB97X-D3(BJ)'s ion lacks is moved to ωB97M-V's vertical ionisation energy, as is any that lies above that, and the others keep Hartree–Fock's energies, which are often too deep. The rates depend strongly on those levels, so they're rougher than the peak. It's the total over all the ions that a collision gives, but leaves out excitation followed by autoionisation. Orbitals of like energies are listed together.", "on_G₀W₀'s_levels": "The same sum, on ωB97X-D3(BJ)'s orbitals in that basis, with their binding energies from PySCF's G₀W₀ (density-fitted, by analytic continuation), and with no level moved. Each estimates a band of the photoelectron spectrum, without spin–orbit coupling, though beyond about 20 eV a real band often breaks up into satellites. Levels that DFT puts deeper than 40 eV only keep DFT's energies, and are marked so. A level's make-up is Löwdin's, in the free atoms' orbitals.", "dipole_and_polarisability": "ωB97M-V without its VV10 term, in PySCF, with all electrons in x2c-TZVPPall and diffuse functions. The polarisability is the electronic part alone, from the dipole in small static fields."}, "checks_against_measurements": ["On 13 measured peak cross sections of main-group molecules (etchants, CO2 and halides of Si, Ga, Ge and Sn), BEB on Hartree–Fock's levels is off by a mean of 1.54 Å² (20.6%), and it misses the limits that were set beforehand (20% in values, 50% in their differences, and 85% of those with the right sign). Its mean signed error is -9.8%, and its largest is 3.71 Å². Its differences between related molecules are 38% off, and 10 of the 11 that are clearly not zero have the right sign. On those 13, BEB on G₀W₀'s levels is off by 22.7%, and misses the limits too. On 7 more (alcohols, oxides of nitrogen and C2H2), which are too few to judge, the two are off by 12.5% and 20.6%, or 16.1% and 19.5% with a rough value for SiMe4.", "The rates, and the cross sections away from the peak, aren't checked.", "On 240 measured photoelectron bands up to 20 eV, of 50 small closed-shell molecules with no metal (matched in order), G₀W₀ is off by a mean of 0.24 eV (1.6%) and at most 1.0 eV, which passes the limit of 3% that was set beforehand. On 58 measured first bands of closed shells, many with heavy atoms, G₀W₀ is off by a mean of 0.15 eV (1.3%) and at most 0.5 eV, which passes the limit of 3% that was set beforehand. Radicals' aren't checked.", "On 16 measured polarisabilities (of hydrides, halides, three metallocenes and OsO4), ωB97M-V is off by a mean of 0.31 Å³ (3.6%), which passes the limit of 6% that was set beforehand, as do its trends. Its mean signed error is -2.2%, and its largest is 0.93 Å³. Its differences between related molecules are 11% off, and 23 of the 23 that are clearly not zero have the right sign."], "vertical_ionisation_energy_eV": {"ωB97M-V": 8.28, "PBE0-D3(BJ)": 8.07, "r²SCAN-D4": 7.98, "B2GP-PLYP-D3(BJ)": 8.26, "CCSD(T)": 8.36}, "Hartree–Fock_orbitals_[binding_eV,kinetic_eV,electrons]": [[9.7, 45.3, 2, "moved to the ionisation energy"], [12.2, 35.3, 4], [12.7, 34.8, 2], [12.9, 31.7, 4], [13.3, 29.9, 2], [13.7, 30.5, 4], [14.1, 30.9, 2], [14.5, 30.3, 2], [15.3, 27.9, 4], [15.7, 27.3, 4], [16.1, 27.0, 2], [16.6, 27.7, 2], [17.1, 30.4, 2], [18.0, 27.4, 2], [21.1, 33.6, 4], [23.0, 35.6, 2], [23.5, 35.9, 2], [26.4, 36.1, 4], [27.7, 38.1, 2], [29.2, 35.6, 2], [32.9, 44.1, 2], [305.3, 435.9, 16], [422.5, 601.9, 2]], "BEB_cross_section_Å²": {"10 eV": 0.287, "12 eV": 0.612, "15 eV": 2.3, "20 eV": 7.33, "30 eV": 15.1, "50 eV": 21.9, "70 eV": 23.5, "100 eV": 23.0, "200 eV": 18.3, "500 eV": 10.7, "1000 eV": 6.49}, "its_peak": {"eV": 76, "Å²": 23.5}, "BEB_rate_coefficient_for_Maxwellian_electrons_m³_per_s": {"kT = 2 eV": {"value": 4.7e-16, "with_the_methods'_highest_and_lowest_ionisation_energies": [4.6e-16, 5.4e-16]}, "kT = 3 eV": {"value": 3.8e-15, "with_the_methods'_highest_and_lowest_ionisation_energies": [3.7e-15, 4.1e-15]}, "kT = 5 eV": {"value": 2.6e-14, "with_the_methods'_highest_and_lowest_ionisation_energies": [2.6e-14, 2.7e-14]}, "kT = 10 eV": {"value": 1.5e-13, "with_the_methods'_highest_and_lowest_ionisation_energies": [1.5e-13, 1.5e-13]}}, "on_G₀W₀'s_levels": {"G₀W₀_levels_[binding_eV,kinetic_eV,electrons,make-up]": [[8.6, 46.5, 2, "69% N 2p"], [11.3, 37.7, 2, "65% C 2p, 25% H 1s"], [11.6, 33.7, 2, "57% C 2p, 38% H 1s"], [11.9, 36.0, 2, "76% C 2p, 21% H 1s"], [12.1, 30.6, 2, "52% C 2p, 44% H 1s"], [12.2, 33.8, 2, "63% C 2p, 29% H 1s"], [12.5, 30.7, 2, "56% C 2p, 39% H 1s"], [12.9, 31.3, 4, "56% C 2p, 36% H 1s"], [13.2, 31.5, 2, "57% C 2p, 33% H 1s"], [13.6, 31.1, 2, "56% C 2p, 32% H 1s"], [14.4, 28.2, 6, "64% C 2p, 29% H 1s"], [14.7, 28.6, 2, "71% C 2p, 23% H 1s"], [15.2, 28.1, 4, "65% C 2p, 25% H 1s"], [15.8, 31.1, 2, "55% C 2p, 21% H 1s"], [16.6, 27.6, 2, "59% C 2p"], [19.0, 34.3, 4, "30% C 2p, 30% H 1s"], [20.8, 36.7, 4, "40% C 2s, 32% H 1s"], [23.2, 36.9, 4, "49% C 2s, 28% H 1s"], [24.1, 39.0, 2, "52% C 2s, 24% H 1s"], [25.3, 36.4, 2, "63% C 2s, 20% H 1s"], [28.0, 44.5, 2, "37% N 2s, 31% C 2s"], [279.4, 435.5, 16, "99% C 1s", "DFT's"], [391.4, 601.4, 2, "100% N 1s", "DFT's"]], "BEB_cross_section_Å²": {"10 eV": 0.219, "12 eV": 0.629, "15 eV": 3.11, "20 eV": 9.04, "30 eV": 17.8, "50 eV": 24.8, "70 eV": 26.3, "100 eV": 25.5, "200 eV": 20.1, "500 eV": 11.7, "1000 eV": 7.05}, "its_peak": {"eV": 73, "Å²": 26.3}, "BEB_rate_coefficient_for_Maxwellian_electrons_m³_per_s": {"kT = 2 eV": 5.4e-16, "kT = 3 eV": 4.6e-15, "kT = 5 eV": 3.2e-14, "kT = 10 eV": 1.8e-13}, "agreement": "Its first level, at 8.56 eV, is 3% above ωB97M-V's vertical ionisation energy. Its peak is 12% above that on Hartree–Fock's levels, and its rate at kT = 3 eV is 21% above theirs."}, "in_ωB97M-V": {"dipole_moment_D": 1.03, "mean_polarisability_Å³": 16.5}, "atoms_in_ωB97X-D3(BJ)_Å": "C 0.000 0.000 0.000; C 0.375 1.167 -0.909; C 1.786 1.711 -0.653; C 2.031 3.010 -1.430; N 2.778 0.675 -0.957; C 4.080 0.826 -0.301; C 4.015 0.243 1.110; C 5.167 0.133 -1.129; C 5.466 0.804 -2.470; H -0.001 0.310 1.058; H 0.725 -0.820 -0.108; H -1.004 -0.387 -0.236; H -0.351 1.990 -0.788; H 0.311 0.856 -1.968; H 1.870 1.928 0.426; H 1.894 2.840 -2.512; H 1.329 3.803 -1.123; H 3.054 3.385 -1.273; H 2.895 0.626 -1.962; H 4.361 1.898 -0.220; H 4.958 0.417 1.654; H 3.200 0.696 1.694; H 3.829 -0.842 1.061; H 4.865 -0.918 -1.286; H 6.091 0.104 -0.528; H 6.287 0.292 -2.995; H 5.762 1.856 -2.329; H 4.597 0.795 -3.149", "run_times": ["ωB97X-D3(BJ) relaxations of a neutral species, with its vibrations, and its single points in four functionals and with spin–orbit coupling, and its ions at that structure, its Hartree–Fock orbitals and its dipole in small fields, in PySCF (28 atoms): 1,112 s on 8 vCPUs (AMD EPYC).", "ωB97X-D3(BJ) single points of a neutral and its cation, with the neutral's Hartree–Fock orbitals and G0W0 levels, in PySCF (28 atoms): 182 s on 8 vCPUs (AMD EPYC)."]}